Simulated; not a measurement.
{"formula": "Y4O(NO3)(OH)9", "space_group": "P2_1", "property": "band gap under pressure", "method": {"name": "r²SCAN, from cells of slightly less and more volume with the shape and atoms relaxed, at 0 K", "program": "dft", "known_error": "In our tests of r²SCAN on nine mostly stiff crystals without moments, the gap's dE/d ln V was on average 1.0 eV from the measured one and its dE/dP 7 meV per GPa, though a soft crystal's error per GPa can be many times that."}, "notes": ["The remaining notes are on the crystal's structure and ground state.", "The gap in r²SCAN is typically 20 to 30% too narrow, by our tests."], "values": {"gap_slope_with_pressure_meV_per_GPa": -51.2, "gap_slope_with_log_volume_eV": 3.58, "least_direct_gap_slope_with_log_volume_eV": 3.4, "hydrostatic_bulk_modulus_GPa": 69.9}, "structure": {"cell": {"a": 3.623, "b": 16.411, "c": 9.362, "beta": 101.37}, "sites": [["N", "2a", 0.1955, 0.0006, 0.2542], ["H", "2a", 0.0199, 0.4784, 0.0657], ["H", "2a", 0.0708, 0.1593, 0.1454], ["H", "2a", 0.0871, 0.8501, 0.1667], ["H", "2a", 0.2945, 0.548, 0.5135], ["H", "2a", 0.3169, 0.3582, 0.5963], ["H", "2a", 0.2755, 0.9095, 0.5248], ["H", "2a", 0.36, 0.6868, 0.7045], ["H", "2a", 0.4786, 0.893, 0.9458], ["H", "2a", 0.6354, 0.0596, 0.0452], ["Y", "2a", 0.1325, 0.3297, 0.273], ["Y", "2a", 0.2069, 0.722, 0.4003], ["Y", "2a", 0.368, 0.0399, 0.7328], ["Y", "2a", 0.4704, 0.2272, 0.9466], ["O", "2a", 0.0502, 0.2135, 0.1034], ["O", "2a", 0.0224, 0.9624, 0.1449], ["O", "2a", 0.1202, 0.0733, 0.2736], ["O", "2a", 0.0811, 0.47, 0.1699], ["O", "2a", 0.0939, 0.791, 0.175], ["O", "2a", 0.2116, 0.5764, 0.422], ["O", "2a", 0.259, 0.3105, 0.5355], ["O", "2a", 0.3275, 0.7367, 0.6497], ["O", "2a", 0.3174, 0.9104, 0.6294], ["O", "2a", 0.351, 0.1753, 0.7194], ["O", "2a", 0.443, 0.9649, 0.3454], ["O", "2a", 0.4967, 0.0899, 0.964], ["O", "2a", 0.4547, 0.8399, 0.9019]], "relaxed_in": "r²SCAN", "starting_structure": "a calculated one from the Materials Project"}, "ground_state": {"method": "r²SCAN", "program": "dft", "energy_above_hull_meV_per_atom": 0, "band_gap_eV": 3.95, "magnetic_order": "none"}, "notes_on_the_results": {"notes": ["With 2% less and more volume (steps of 0.02 in ln V), and the shape and atoms relaxed, the pressure changes by +1.46 and −1.33 GPa, which is a bulk modulus of 69.9 GPa. Each 1% of volume changes a by 0.25%, b by 0.35% and c by 0.40%, and the angles too.", "The r²SCAN gap changes by −71 meV when squeezed and by +72 meV when stretched, so dE/d ln V is 3.58 eV and dE/dP is −51.2 meV per GPa.", "The least direct gap changes by −72 meV when squeezed and by +65 meV when stretched, so its dE/d ln V is 3.40 eV and its dE/dP is −48.7 meV per GPa."]}, "run_times": {"this_property": ["r²SCAN relaxation in a fixed cell, 7 runs (54 atoms, 80 k-points): from 42 s (1 step) to 1.8 min (6 steps) on 16 vCPUs (AMD EPYC), summing to 9.7 min.", "r²SCAN single point with band energies, 3 runs (54 atoms, 20 k-points, bands at 34 k-points): 20 to 30 s each on 16 vCPUs (AMD EPYC), summing to 78 s.", "Together these used 2.9 vCPU-hours."]}}